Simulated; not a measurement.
{"material": "amorphous Hf₇₂Ti₂₈ oxide", "nominal_atomic_percent": {"Hf": 24.0, "O": 66.67, "Ti": 9.33}, "how_its_cells_were_made": "The learned potential PET-MAD-S 1.6 cooled 6 melts of about 100 atoms (starting temperature 4200 to 4500 K) at 93 to 99 K/ps, with its pressure corrected to DFT's, to 45% of their starting temperature, and then to 300 K in a few ps. VASP, in r²SCAN+rVV10 without spin, then relaxed each glass's atoms and volume at 0 K. Springs kept the hot anions from pairing. So fast a quench leaves more disorder than a real glass has, and the composition may really crystallise or unmix.", "cell": "Number 1 of 6. One cell's values scatter about the glass's.", "atoms_in_the_cell": {"Hf": 24, "O": 66, "Ti": 9}, "structure": {"method": "A learned potential's quench, last relaxed in r²SCAN+rVV10 by our DFT code.", "cubic_cell_side_angstrom": 10.514, "positions_angstrom": {"Hf": [[9.14, 4.77, 0.6], [6.91, 5.85, 8.05], [0.8, 2.35, 10.25], [9.63, 3.86, 7.35], [6.53, 0.57, 2.82], [6.19, 2.18, 7.75], [7.41, 9.17, 5.29], [1.7, 8.47, 8.01], [8.39, 1.48, 10.35], [1.22, 7.91, 1.14], [0.74, 0.52, 2.48], [4.37, 1.46, 5.14], [6.8, 3.73, 2.7], [8.69, 5.64, 4.37], [5.46, 3.79, 0.03], [4.76, 7.92, 6.56], [2.1, 6.53, 4.75], [8.65, 1.67, 5.19], [3.99, 0.35, 9.18], [5.74, 6.89, 2.84], [4.05, 9.47, 1.69], [4.72, 4.72, 5.16], [8.31, 8.77, 1.78], [1.06, 2.86, 4.88]], "O": [[5.24, 1.97, 9.57], [7.72, 2.13, 3.44], [2.89, 8.88, 10.46], [2.16, 9.4, 2.4], [8.0, 2.56, 6.94], [2.96, 5.17, 5.83], [8.83, 10.39, 6.18], [2.32, 1.56, 9.03], [1.01, 3.95, 6.71], [3.71, 9.11, 8.04], [6.5, 3.97, 8.71], [2.67, 2.21, 6.0], [10.37, 1.86, 6.65], [5.96, 5.17, 1.58], [8.35, 5.35, 6.59], [5.42, 3.01, 6.08], [9.49, 3.63, 5.06], [10.15, 5.97, 8.21], [9.48, 3.32, 9.46], [3.96, 0.68, 0.78], [2.4, 1.55, 3.63], [4.51, 0.41, 3.24], [5.39, 9.42, 9.99], [1.48, 3.96, 9.15], [10.06, 8.68, 7.73], [10.1, 0.83, 9.25], [4.61, 0.94, 7.27], [6.39, 0.62, 5.0], [5.73, 7.45, 8.67], [6.29, 9.26, 7.01], [9.94, 1.52, 1.15], [3.01, 6.83, 8.41], [5.85, 7.99, 4.75], [1.87, 1.67, 1.28], [3.24, 8.08, 5.37], [2.19, 6.12, 0.32], [1.72, 4.22, 3.56], [1.43, 10.3, 7.25], [3.79, 3.89, 8.21], [7.35, 0.51, 8.77], [3.46, 3.74, 1.16], [8.68, 4.63, 2.57], [6.05, 9.03, 2.3], [0.54, 4.11, 1.04], [6.61, 5.13, 4.2], [5.61, 2.31, 1.74], [8.17, 8.65, 10.21], [1.16, 7.39, 6.45], [0.63, 8.16, 9.73], [0.02, 6.08, 4.92], [4.61, 5.58, 9.91], [10.26, 9.28, 1.82], [10.4, 1.32, 4.09], [7.6, 0.22, 1.13], [7.83, 7.11, 2.81], [8.59, 7.57, 5.31], [4.52, 7.47, 1.22], [9.86, 6.77, 0.78], [4.56, 3.05, 3.8], [1.58, 6.62, 2.67], [7.55, 3.29, 0.62], [5.47, 5.99, 6.6], [8.16, 9.92, 3.52], [4.1, 6.03, 3.67], [8.05, 7.58, 7.95], [8.05, 5.85, 9.81]], "Ti": [[4.29, 7.62, 9.87], [1.99, 4.89, 1.87], [2.88, 5.25, 9.29], [6.9, 9.13, 8.83], [2.38, 2.96, 7.69], [3.6, 2.05, 2.17], [9.84, 7.06, 6.66], [9.4, 7.36, 9.41], [10.23, 0.18, 7.5]]}}, "density": {"method": "The volume that VASP's r²SCAN+rVV10 gave after the learned potential's quench.", "known_error": "It was 4% from the measured density (root mean square) in 45 oxide glasses and dense films.", "g_per_cm3": 8.24}, "thermal_conductivity": {"method": "Calculated by the harmonic theory of Allen and Feldman, in r²SCAN+rVV10 without spin, by our plane-wave PAW DFT code. That relaxed the cell's atoms again at its volume, to 0.003 eV/Å, and found its force constants by perturbation theory, at 500 eV and Γ. They were interpolated to 4×4×4 wavevectors, with the long-ranged forces of the Born charges. A mode's diffusivity sums its couplings to the others by the heat flux, and we gave that sum's delta function a Gaussian's standard deviation of 1.2 meV, which is four spacings of the lower half of the modes. The modes have Bose–Einstein statistics, and the structure is frozen at every temperature. Anharmonicity, the long free paths of sound waves, any electrons' heat and a film's interfaces are left out.", "known_error": "It usually reads low, and it failed its check on films. For about 55 bulk oxide glasses at room temperature, it gave a median 0.8 of the measured value, and 0.65 to 1.1 for eight in ten. About a quarter of those were measured as diffusivities, which we multiplied by our own heat capacities. For 19 oxide and nitride films the median was 0.8 too, but that range was 0.5 to 1.6, and it predicted the changes between one laboratory's films no better than assuming none. In–Zn and In–Ga–Zn oxides read 0.45 to 0.75, and no oxide of Hf or Zr could be checked. Other temperatures are nearly unchecked, and the cold values can be much lower still, as Si₃N₄'s was at 100 K.", "at_300_k_w_per_m_k": 0.918, "along_x_y_and_z_at_300_k_w_per_m_k": [0.904, 0.876, 0.973], "by_temperature_w_per_m_k": {"100 K": 0.422, "150 K": 0.599, "200 K": 0.739, "250 K": 0.843, "300 K": 0.918, "400 K": 1.01, "500 K": 1.07, "600 K": 1.1}}, "dielectric_response": {"method": "Perturbation theory in r²SCAN+rVV10 by our DFT code, on a shifted 2×2×2 mesh, with the ions' part from the harmonic modes at Γ. One soft mode can dominate that part in a cell.", "known_error": "These weren't themselves checked against measurements. In 356 oxide cells both constants were a median 2% above those of a method in VASP, whose static constant erred by about 25% against measured oxides. That one was 1.6 to 1.8 times too high for five of nine films with much La or Zr, and only 0.4 to 0.6 of the four highest measured constants, those of Nb₂O₅, SrTa₂O₆, LaLuO₃ and a bismuth borate.", "electronic_dielectric_constant": 4.82, "static_dielectric_constant": 22.1, "mean_born_charges_e": {"Hf": 5.16, "O": -2.52, "Ti": 4.71}}, "run_times": ["r²SCAN+rVV10 relaxation, perturbation theory with a field and Allen–Feldman sums in our DFT code (99 atoms): 805 s on 16 vCPUs (AMD EPYC)."]}